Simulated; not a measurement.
{"formula": "FePt2", "space_group": "Cmcm", "property": "electric field gradients and quadrupole couplings", "method": {"name": "r²SCAN", "program": "dft", "known_error": "These runs use the DFT code's usual PAW data, as the ground state did."}, "notes": ["The gradients are for atoms at rest. Vzz is the tensor's principal value of largest size. A site's number counts its element's sites in the structure's order.", "Spin–orbit coupling is left out, which can move the gradients at and beside Pt. In our tests it moved some heavy elements' by next to nothing, and Bi's in Bi₂Se₃ by over half.", "The gradients are those of the magnetic state, whose order, uneven filling of the orbitals or slight distortion can give a site a gradient or an asymmetry that the structure's symmetry forbids. Where it makes a site's atoms differ, the largest is given.", "The remaining notes are on the crystal's structure and ground state.", "r²SCAN puts the magnetic metals Cr, Fe and Co too low in energy beside many of their compounds, so one that has been made can seem unstable, most of all where that element is among its competing phases.", "r²SCAN can give a metal moments that are too large, or that the real one lacks, and can choose the wrong order."], "caution": "Some of these results are doubtful; see the notes after them.", "values": {"sites": {"Fe": {"Vzz_1e21_V_per_m2": -1.95, "asymmetry": 0.58}, "Pt1": {"Vzz_1e21_V_per_m2": 9.26, "asymmetry": 0.38, "Vzz_axis": "along a"}, "Pt2": {"Vzz_1e21_V_per_m2": 2.74, "asymmetry": 0.63, "Vzz_axis": "along b"}}}, "structure": {"cell": {"a": 3.81, "b": 11.589, "c": 3.928}, "sites": [["Fe", "4c", 0, 0.0856, 0.25], ["Pt", "4c", 0, 0.4216, 0.25], ["Pt", "4c", 0, 0.746, 0.25]], "relaxed_in": "r²SCAN", "starting_structure": "a calculated one from the Alexandria database"}, "ground_state": {"method": "r²SCAN", "program": "dft", "energy_above_hull_meV_per_atom": 16, "magnetic_order": "ferromagnetic"}, "notes_on_the_results": {"notes": ["By Löwdin's projections in the DFT code, Pt1's d orbitals hold 9.05 electrons, and dxy + dx²−y² − (dxz + dyz)/2 − dz² is −0.06, with z along the axis of Vzz; Pt2's d orbitals hold 9.02 electrons, and dxy + dx²−y² − (dxz + dyz)/2 − dz² is −0.05, with z along the axis of Vzz. These counts move charge from anions to cations, so they compare only between sites with like neighbours, and to about 0.03 electron. A positive imbalance makes Vzz more positive, but uneven p orbitals, which aren't counted, often outweigh it.", "The gradient at Pt1 and Pt2 is what is left of large parts that cancel.", "At Fe, a coarser mesh of k-points may change the gradient by up to a quarter, or by 0.04 × 10²¹ V/m² where it is small.", "We haven't compared a gradient at Pt1 and Pt2 with measurement, so the known error doesn't cover it.", "The remaining notes are on the crystal's structure and ground state.", "Another structure of this formula, one from Alexandria in space group I4/mmm, lies 13 meV per atom below the crystal."]}, "run_times": {"this_property": ["r²SCAN single point with electric field gradients (6 atoms, 4,500 k-points, spin-polarised): 44 s on 16 vCPUs (Intel Xeon).", "r²SCAN single point with electric field gradients on a coarser k-mesh as a check (6 atoms, 2,112 k-points, spin-polarised): 88 s on 4 vCPUs (Intel Xeon).", "r²SCAN single point (6 atoms, 972 k-points, spin-polarised): 97 s on 4 vCPUs (AMD EPYC).", "Together these used 24 vCPU-minutes."]}}